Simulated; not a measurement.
{"formula": "Ba8Te4Se3S", "space_group": "R-3m", "property": "Bader charges", "method": {"name": "r²SCAN+rVV10, with Bader's analysis of the density", "program": "our DFT code", "known_error": "In our tests on over 100 crystals, our DFT code's and VASP's mean charges of an element differed by 0.01 e in the median, and by about 0.3 e at most, in perchlorates, where our DFT code's match a calculation with all the electrons."}, "notes": ["A Bader charge is not an oxidation state: in a salt it's usually smaller, and in an alloy it also counts how the atoms share the space.", "Our own script averages the atoms' charges, and gives any maximum of the density on a bond between two like atoms of a non-metal or metalloid to those atoms.", "The values leave out spin–orbit coupling.", "The remaining notes are on the crystal's structure and ground state.", "The gap in r²SCAN+rVV10 is typically 20 to 30% too narrow, by our tests.", "With spin–orbit coupling a gap in r²SCAN+rVV10 is usually too narrow, so it needn't be nearer the real one than the gap without."], "values": {"mean_charges_e": {"Ba": 1.43, "Te": -1.4, "Se": -1.45, "S": -1.49}, "mean_basin_volumes_Å3": {"Ba": 29.1, "Te": 54.0, "Se": 44.7, "S": 41.2}}, "structure": {"cell": {"a": 9.579, "c": 23.565}, "sites": [["Ba", "6c", 0, 0, 0.245], ["Ba", "18h", 0.1648, 0.8352, 0.5775], ["Te", "3a", 0, 0, 0], ["Te", "9e", 0.5, 0, 0], ["Se", "9d", 0.5, 0, 0.5], ["S", "3b", 0, 0, 0.5]], "relaxed_in": "r²SCAN+rVV10", "starting_structure": "a calculated one from the Alexandria database"}, "ground_state": {"method": "r²SCAN+rVV10", "program": "our DFT code", "energy_above_hull_meV_per_atom": 19, "magnetic_order": "none"}, "run_times": {"this_property": ["Our DFT code, r²SCAN+rVV10 single point with Bader charges (16 atoms, 4×4×4 k-mesh): 49 s on 4 vCPUs (AMD EPYC)."]}}